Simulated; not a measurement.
{"film": "amorphous In–Ga–Zn oxide (In:Ga:Zn = 1:1:4)", "defect": "one H in an oxygen vacancy", "method": "Plane-wave PAW DFT in VASP 6.6.1, with the potentials In_d, Ga_d_GW, Zn, O and H, at 450 eV, in a periodic amorphous cell of about 72 metal atoms, made self-consistent at the one k-point (¼, ¼, ¼). Each run begins with a rough one in PBEsol, which in a charged cell gives a BRMIX warning, as it starts from neutral atoms. Every run is a single point at a structure that r²SCAN relaxed in our DFT code, in a cell that a learned potential had quenched. A defect's structure is a minimum from a search about one site. It needn't be the lowest there, nor its charge the stable one. The cell has one defect for about 100 O, and a uniform background cancels any charge. Its O are matched to the perfect film's by the least movement, which also names any vacant site, and a distance from the defect is from the nearest of that site and its H. r²SCAN and LAK are meta-GGAs, and HSE06 is a screened hybrid. A quadrupole coupling, as NMR sees it, is C_Q = eQV_zz/h, where V_zz is the largest principal value in size of the electric field gradient at the nucleus, with the atoms at rest and no spin. η is that tensor's asymmetry, from 0 to 1, and near 1 the sign of C_Q means little. Q is 2.85783 for ²H, −25.58 for ¹⁷O, 772 for ¹¹⁵In, 107 for ⁷¹Ga and 122 for ⁶⁷Zn, in mb (Pyykkö, Mol. Phys. 116, 1328, 2018), the last good to 8%. The cores are frozen, so their polarisation is left out. The atoms described are any H, any hydroxyl's O, the nearest metal to any H on metal and, where electrons are trapped, the nearby metal or pair of metals whose spheres gain most s electrons in r²SCAN. Beside an H, those must also match the metals that hold the electrons in our DFT code. If that leaves no O or no metal, the most changed one is added, which is that within 4 Å whose 1s level the defect moves most, up or down. In, Ga and Zn count as bonded to O within 2.65, 2.35 and 2.5 Å, and to H within 2.45, 2.2 and 2.25, and H to O within 1.3.", "film's_making": "The film is modelled by 6 cubic, periodic and stoichiometric cells of 156 atoms, with no surface and no hydrogen of their own. A learned potential cooled each from a melt, at 10 K/ps from 1,900 to 700 K, at no pressure. 2 more of this film's cells were dropped for beginning to crystallise. r²SCAN relaxed the cells to zero pressure, though a cube keeps a shear stress of about 1 GPa, and aged them: it put a vacancy (neutral, and +2) or a proton at each O, or a hydride beside each metal atom, relaxed, undid that and relaxed again, and kept any form that was over 0.04 eV lower with no O–O or metal–metal bond. A wider search can still find lower ones. A sputtered or ALD film isn't made so, and its structure may differ.", "known_errors": "Against PySCF's r²SCAN with all electrons in 11 small molecules, the gradients at In, Ga and Zn were on average 10 to 12% too small with the usual potentials, and 2 to 4% with semicore ones, which free the next s and p shells. With either they were about 4% too small at O, and 3% too large at H. In four cells of amorphous InGaZnO₄, semicore potentials raised In's by 10%, Ga's by 9% and Zn's by 4%. No value here is corrected for that. In five defects' cells with the usual potentials, a cutoff of 600 eV or four k-points moved an element's in r²SCAN by under 1% on average. No larger cell was tried, and no second code has repeated a film.", "lab_check": "Against seven measured couplings of Zn, Ga and O in crystalline oxides and hydroxides, r²SCAN's median miss was 20%, which misses our bar of 15%, LAK's 20% and HSE06's 18%. r²SCAN's were 20 to 26% too small at three Ga, 43% at the one Zn, and up to 17% too large at three O. With semicore potentials, which we tried afterwards, its median miss was 18%. We found none at In or H, or in a film.", "series": "Quadrupole couplings: single H atoms in oxygen vacancies in amorphous In–Ga–Zn oxide (In:Ga:Zn = 1:1:4)", "cell": {"name": "cell 1, site 131", "atoms_with_no_defect": "In12 Ga12 Zn48 O84", "side_Å": 12.49, "film's_density_g/cm³": 5.7}, "charge": "+1", "hydrogen_is": "H on metal", "metals_about_the_vacant_site_in_the_perfect_film": "Zn4", "atoms_within_4_Å_of_the_defect_or_described_below,_by_their_numbers_in_this_cell,_xyz_in_Å": "the vacant site: 0.50 0.09 0.07; H 155: 0.00 0.00 0.00; Zn 33: -0.49 -1.66 -0.18; Zn 24: -1.02 0.67 1.28; Zn 70: 0.81 1.23 -1.56; O 149: -0.75 2.29 -1.71; O 113: 1.11 -2.76 -0.53; O 126: 2.07 2.53 -0.72; Zn 26: 1.29 2.84 1.05; O 108: -2.88 0.46 0.78; O 97: 1.98 0.14 -2.60; O 89: -0.60 2.59 1.51; O 90: -1.99 -1.95 -1.33; O 88: -0.95 -2.65 1.45; O 87: -0.64 0.11 3.11; O 143: 2.23 1.76 2.34; Zn 55: 3.60 0.88 1.36; O 106: 4.01 0.16 -0.38; Zn 27: -1.18 3.35 -0.13; In 10: 2.35 -1.88 -2.28; Zn 41: -3.43 -1.15 -0.16; Zn 63: 1.11 0.95 3.65; Zn 64: 3.50 1.44 -1.69; Zn 57: -0.70 -1.82 3.22; O 110: -1.72 -0.01 -3.43; Zn 59: -1.20 -1.88 -3.16; Zn 50: -2.36 1.60 -2.63; O 72: 3.63 -1.00 2.12", "nuclei": [{"nucleus": "²H of atom 155", "is": "an H on metal", "neighbours_(and_how_many_O_each_metal_has)": "Zn at 1.74 Å (3 O), Zn at 1.77 Å (3 O), Zn at 2.15 Å (3 O); nearest O at 2.95 and 3.02 Å", "C_Q_MHz": {"r²SCAN": -0.037, "LAK": -0.038, "HSE06": -0.039}, "η": {"r²SCAN": 0.56, "LAK": 0.56, "HSE06": 0.53}}, {"nucleus": "¹⁷O of atom 89", "is": "the most changed O within 4 Å", "neighbours_(and_how_many_O_each_metal_has)": "Zn at 1.90 Å (4 O), Zn at 1.97 Å (4 O), Zn at 1.98 Å (3 O), Zn at 1.99 Å (5 O)", "from_the_defect_Å": 3.06, "in_the_perfect_film": "Zn at 1.92 Å (4 O), Zn at 1.93 Å (4 O), Zn at 1.95 Å (4 O), Zn at 2.03 Å (5 O)", "moved_from_there_Å": 0.09, "in_the_perfect_film_in_r²SCAN": {"C_Q_MHz": -2.15, "η": 0.34}, "C_Q_MHz": {"r²SCAN": -1.51, "LAK": -1.44, "HSE06": -1.58}, "η": {"r²SCAN": 0.73, "LAK": 0.73, "HSE06": 0.73}}, {"nucleus": "⁶⁷Zn of atom 33", "is": "the nearest metal to an H on metal", "neighbours": "O at 1.92, 1.96 and 1.98 Å; H at 1.74 Å; nearest metal Zn at 2.80 Å", "from_the_defect_Å": 1.74, "in_the_perfect_film": "O at 1.94, 1.97, 1.97 and 1.99 Å; nearest metal Zn at 2.85 Å", "moved_from_there_Å": 0.13, "in_the_perfect_film_in_r²SCAN": {"C_Q_MHz": 14.8, "η": 0.79}, "C_Q_MHz": {"r²SCAN": -12.7, "LAK": -12.7, "HSE06": -12.8}, "η": {"r²SCAN": 0.32, "LAK": 0.33, "HSE06": 0.36}}], "other_atoms_within_4_Å": {"columns": "the atom (and its neighbours), its distance from the defect in Å, C_Q in MHz in the perfect film in r²SCAN, the same here in r²SCAN, LAK and HSE06, and η here in r²SCAN", "rows": ["Zn 24 (3 O and 1 H, was 4 O) 1.77 2.8 -13.0 -13.0 -13.2 0.62", "Zn 70 (3 O and 1 H, was 4 O) 2.02 11.5 37.6 38.0 38.3 0.72", "O 149 (GaZn3) 2.95 2.05 2.20 2.23 2.23 0.72", "O 113 (In3Zn) 2.98 -2.28 2.69 2.56 2.84 0.54", "O 126 (InZn3) 3.01 3.49 3.70 3.55 3.82 0.37", "Zn 26 (4 O, was 5 O) 3.02 6.0 -5.3 -5.6 -5.6 0.78", "O 108 (Zn4) 3.02 2.04 -1.66 -1.46 1.77 0.96", "O 97 (InZn3) 3.06 3.72 4.54 4.36 4.69 0.56", "O 90 (InZn3) 3.09 2.63 2.91 2.73 3.01 0.49", "O 88 (InZn3) 3.16 2.51 1.80 1.76 1.79 0.42", "O 87 (Zn4) 3.18 -1.72 -1.83 -1.76 -1.87 0.51", "O 143 (InZn3) 3.31 2.79 -1.66 -1.58 -1.66 0.63", "Zn 55 (4 O) 3.45 19.6 32.0 32.6 -32.8 0.97", "O 106 (Zn4, was InZn3) 3.55 -2.68 -1.47 -1.50 -1.51 0.61", "Zn 27 (4 O) 3.55 15.0 24.0 24.6 24.4 0.02", "In 10 (5 O, was 6 O) 3.58 -230 -187 -187 -197 0.71", "Zn 41 (4 O) 3.62 -19.0 -17.8 -18.1 -18.8 0.57", "Zn 63 (4 O) 3.73 -13.9 17.1 17.5 17.3 0.52", "Zn 64 (4 O) 3.73 -23.8 -31.7 -32.1 -33.1 0.78", "Zn 57 (4 O) 3.77 23.1 20.2 20.6 20.8 0.73", "O 110 (GaZn2) 3.83 5.22 5.08 4.81 5.23 0.63", "Zn 59 (4 O) 3.86 14.7 -16.7 17.0 -17.4 0.99", "Zn 50 (4 O, was 3 O) 3.88 46.8 34.0 34.5 34.9 0.86", "O 72 (GaZn3) 3.90 -1.94 -2.64 -2.46 -2.79 0.74"]}, "run_times": ["r²SCAN ground state, with core levels and field gradients, in VASP, 2 runs (156 atoms): 404 to 739 s each on 16 vCPUs (AMD EPYC).", "LAK ground state, with core levels and field gradients, in VASP (156 atoms): 413 s on 16 vCPUs (Intel Xeon).", "HSE06 ground state, with core levels and field gradients, in VASP (156 atoms): 2,842 s on 16 vCPUs (AMD EPYC)."]}